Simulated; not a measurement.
{"formula": "V(C4O4)(OH)·3H2O", "space_group": "P-1", "property": "magnetocrystalline anisotropy and orbital moments", "method": {"name": "r²SCAN with spin–orbit coupling, in the projected form, by second variation", "program": "dft", "known_error": "Our tests hardly cover such a crystal, and so don't give its error. r²SCAN has no unique form for spins that can tilt. On 60 random magnets with small cells, in the DFT code but with older PAW data and coarser k-meshes, the spin–orbit part in its multicollinear form, which we trust less, differed from the projected form's by a median of 21%, and had the other sign for 6. In the projected form, second variation came within 10% of self-consistent runs for 56 of the 58 of those that had both."}, "notes": ["These values belong to the calculated collinear order, which may well not be the real one, and another order would have others.", "The anisotropy is for 0 K, and includes the dipolar energy. We haven't tested the orbital moments against measurements.", "The remaining notes are on the crystal's structure and ground state.", "In our tests on oxides, the gap in r²SCAN with a U missed measured ones by 0.5 eV on average, and was about as often too wide as too narrow.", "r²SCAN+U+rVV10 can choose the wrong magnetic order, or give one to a crystal that really has none."], "caution": "Some of these results are doubtful; see the notes after them.", "values": {"anisotropy_constant_MJ_per_m3": 0.0054, "anisotropy_energy_meV_per_magnetic_atom": 0.0063, "easy_axis": "[0.88 1 0.52]", "hard_axis": "[1 −0.52 −0.77]", "direction_is_clear_of_the_known_error": false, "spin_magnetisation_T": 0.12, "orbital_moments_μB": {"spins along [0.88 1 0.52]": {"V": -0.033}, "spins along [0.34 −0.77 1]": {"V": -0.031}}}, "structure": {"cell": {"a": 7.335, "b": 7.265, "c": 8.183, "alpha": 105.64, "beta": 96.77, "gamma": 112.16}, "sites": [["V", "2i", 0.1948, 0.1942, 0.1061], ["H", "2i", 0.0829, 0.8393, 0.1504], ["H", "2i", 0.1104, 0.4852, 0.78], ["H", "2i", 0.1665, 0.7127, 0.915], ["H", "2i", 0.2867, 0.5538, 0.0495], ["H", "2i", 0.3634, 0.6142, 0.2607], ["H", "2i", 0.4145, 0.7067, 0.7853], ["H", "2i", 0.4724, 0.2268, 0.3685], ["C", "2i", 0.0705, 0.878, 0.644], ["C", "2i", 0.1453, 0.8781, 0.4851], ["C", "2i", 0.2538, 0.0674, 0.7466], ["C", "2i", 0.3272, 0.0743, 0.5896], ["O", "2i", 0.0767, 0.8813, 0.0453], ["O", "2i", 0.0767, 0.7653, 0.3282], ["O", "2i", 0.0935, 0.2346, 0.3291], ["O", "2i", 0.2237, 0.6148, 0.8633], ["O", "2i", 0.2743, 0.5001, 0.1482], ["O", "2i", 0.3254, 0.1894, 0.9032], ["O", "2i", 0.4546, 0.2366, 0.2492], ["O", "2i", 0.4782, 0.204, 0.5612]], "relaxed_in": "r²SCAN+U+rVV10 (U = 1 eV on V)", "starting_structure": "a measured one from the Crystallography Open Database"}, "ground_state": {"method": "r²SCAN+U+rVV10", "program": "dft", "energy_above_hull_meV_per_atom": 134, "magnetic_order": "ferromagnetic", "kind_of_order_is_decided_in_this_method": false}, "notes_on_the_results": {"notes": ["These values may be far off, even in sign, since it is an insulator whose V has 2 of one spin's d orbitals, and none of the other's, over 80% full.", "Spin–orbit coupling is added to the collinear state by second variation. In r²SCAN the spin moments within atomic spheres are V 1.53 μB. This calculation leaves out the U, so its moments and gap differ from the ground state's. Without spin–orbit coupling, and on a rough k-mesh, the gap is about 1.2 eV.", "The easiest direction comes out as [0.88 1 0.52]. Spins along [0.34 −0.77 1] cost 0.0063 meV per magnetic atom more, and along [1 −0.52 −0.77], the hardest, 0.1212. The barrier between the first two is K = 0.0054 MJ/m³. K is less than semilocal functionals usually miss by in an insulator, so which direction is easier isn't settled.", "In meV per magnetic atom, the energy along [0.34 −0.77 1] less that along [0.88 1 0.52] is made of −0.0027 from spin–orbit coupling in second variation and +0.0091 from the dipolar fields between the atoms (without a sample's shape). Half the change in each element's spin–orbit energy is V −0.0026, H +0.0000, C +0.0001, O −0.0002. That splits what two elements cause together equally between them, and would add up to the first part if second order were exact.", "Orbital moments are means over a site's atoms, projected on orthogonalised (Löwdin) atomic orbitals, in second variation, and positive where parallel to the atom's spin.", "The anisotropy field 2|K|/M would be 0.109 T and the hardness 0.67, but no field, magnetic hardness or energy product is given as a value, since K's sign isn't settled.", "The dipolar part is summed over the spin density of the run without spin–orbit coupling. It leaves out each atom's field on itself, taking an atom to be all the points that lie nearest to it. With touching spheres as the atoms, it would be +0.0078 meV per magnetic atom, in place of +0.0091.", "In its projected form, r²SCAN sees the spin density only along the direction that is being tested, so a tilt of the spins away from that direction has no exchange field.", "The finest k-mesh has 288 points, with a smearing of 0.05 eV. The directions are compared by their free energies at that smearing. The PAW data and the cutoff, of 594 eV, are the defaults of the DFT code.", "The remaining notes are on the crystal's structure and ground state.", "Its volume ends 5% smaller than in the measured structure from which it began. The calculation leaves out thermal and zero-point expansion.", "The magnetic order is undecided, since the lowest states are too close to rank with confidence.", "The gap depends on the order: in r²SCAN+U+rVV10 and on the same k-points, another state, with opposed spins and no net moment, has a gap that is 0.06 eV wider."]}, "run_times": {"this_property": ["r²SCAN single point (40 atoms, 36 k-points, spin-polarised): 1.9 min on 4 vCPUs (Intel Xeon).", "NumPy and SciPy, dipolar sum over the spin density: 73 s on 4 vCPUs (Intel Xeon).", "r²SCAN single point with force-theorem magnetic anisotropy, continued from the converged state (40 atoms, 36 k-points, 288-point k-mesh for the non-self-consistent bands, spin-polarised): 13 min on 4 vCPUs (Intel Xeon).", "Together these used 65 vCPU-minutes."]}}